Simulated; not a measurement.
{"material": "amorphous Si oxynitride with 20% N", "nominal_atomic_percent": {"N": 12.9, "O": 51.61, "Si": 35.48}, "how_its_cells_were_made": "The learned potential PET-MAD-S 1.6 cooled 6 melts of about 99 atoms (starting temperature 4000 to 4400 K) at 87 to 96 K/ps, with its pressure corrected to DFT's, to 45% of their starting temperature, and then to 300 K in a few ps. VASP, in r²SCAN+rVV10 without spin, then relaxed each glass's atoms and volume at 0 K. Springs kept the hot anions from pairing. So fast a quench leaves more disorder than a real glass has, and the composition may really crystallise or unmix.", "cell": "Number 4 of 6. One cell's values scatter about the glass's.", "atoms_in_the_cell": {"N": 14, "O": 53, "Si": 37}, "structure": {"method": "A learned potential's quench, last relaxed in r²SCAN+rVV10 by our DFT code.", "cubic_cell_side_angstrom": 11.356, "positions_angstrom": {"N": [[0.33, 6.02, 5.94], [10.93, 5.21, 10.29], [1.44, 8.98, 2.7], [8.43, 3.88, 9.39], [6.93, 3.75, 6.92], [7.07, 4.53, 0.46], [10.96, 11.25, 9.67], [0.31, 6.57, 3.38], [6.7, 1.93, 10.52], [1.32, 0.58, 2.42], [1.53, 10.19, 0.25], [9.22, 6.47, 4.9], [5.95, 10.85, 8.76], [0.25, 7.55, 0.53]], "O": [[10.85, 2.78, 9.22], [2.0, 4.31, 4.43], [5.54, 1.06, 2.46], [9.4, 4.78, 7.0], [3.48, 9.99, 4.72], [3.75, 10.46, 2.17], [6.79, 7.6, 4.84], [9.28, 3.06, 0.08], [0.61, 1.27, 7.53], [6.85, 5.01, 4.89], [4.5, 4.19, 5.56], [5.74, 8.1, 8.82], [6.23, 9.43, 6.55], [10.89, 4.09, 4.13], [8.27, 9.88, 4.97], [5.4, 11.09, 0.1], [10.63, 8.7, 5.16], [5.85, 9.79, 3.88], [4.32, 4.18, 0.38], [2.45, 4.97, 7.06], [10.3, 10.88, 3.61], [4.24, 7.99, 2.81], [8.67, 4.03, 2.63], [10.4, 11.09, 6.14], [2.24, 7.71, 7.47], [0.97, 1.5, 11.33], [5.4, 6.08, 7.18], [5.23, 6.59, 0.81], [1.03, 9.97, 7.39], [8.09, 8.96, 8.4], [5.52, 5.55, 9.78], [7.65, 6.28, 8.36], [9.39, 6.05, 1.01], [3.85, 1.3, 4.43], [6.26, 2.43, 4.55], [9.4, 7.49, 10.19], [3.94, 0.26, 6.8], [8.82, 2.83, 4.88], [1.63, 0.27, 5.44], [10.06, 8.24, 2.7], [4.23, 1.03, 9.42], [2.06, 3.32, 1.64], [7.46, 6.24, 2.67], [3.15, 5.71, 2.11], [3.44, 1.32, 0.92], [10.31, 1.95, 2.79], [1.34, 8.45, 9.64], [2.97, 7.85, 0.4], [9.92, 7.26, 7.54], [3.34, 9.88, 8.63], [2.92, 6.49, 5.3], [10.49, 11.29, 1.04], [4.4, 3.43, 2.91]], "Si": [[1.53, 8.5, 11.24], [5.77, 4.84, 6.27], [4.31, 9.46, 3.45], [7.65, 6.39, 4.24], [10.37, 7.48, 4.1], [7.72, 3.16, 10.82], [8.18, 5.2, 1.59], [10.41, 6.51, 11.15], [5.56, 5.19, 0.04], [0.58, 11.29, 6.62], [6.54, 9.41, 8.16], [5.98, 6.55, 8.64], [9.88, 10.13, 4.95], [9.71, 3.22, 3.53], [4.63, 0.34, 1.34], [8.13, 4.5, 7.95], [5.75, 0.69, 10.1], [1.91, 1.75, 1.26], [3.23, 0.12, 5.36], [0.29, 7.87, 2.21], [1.98, 9.07, 8.31], [0.63, 5.25, 4.34], [3.46, 4.14, 1.76], [1.87, 10.34, 1.94], [10.07, 6.12, 6.39], [8.88, 7.58, 8.71], [7.37, 3.3, 5.28], [4.28, 11.18, 8.33], [10.04, 3.85, 10.16], [6.81, 9.21, 5.06], [1.87, 6.47, 6.61], [4.98, 2.09, 3.59], [3.04, 4.87, 5.53], [11.25, 1.3, 8.96], [3.84, 7.07, 1.52], [10.92, 0.49, 2.5], [0.25, 11.32, 11.18]]}}, "density": {"method": "The volume that VASP's r²SCAN+rVV10 gave after the learned potential's quench.", "known_error": "It was 4% from the measured density (root mean square) in 45 oxide glasses and dense films.", "g_per_cm3": 2.36}, "thermal_conductivity": {"method": "Calculated by the harmonic theory of Allen and Feldman, in r²SCAN+rVV10 without spin, by our plane-wave PAW DFT code. That relaxed the cell's atoms again at its volume, to 0.003 eV/Å, and found its force constants by perturbation theory, at 500 eV and Γ. They were interpolated to 4×4×4 wavevectors, with the long-ranged forces of the Born charges. A mode's diffusivity sums its couplings to the others by the heat flux, and we gave that sum's delta function a Gaussian's standard deviation of 1.5 meV, which is four spacings of the lower half of the modes. The modes have Bose–Einstein statistics, and the structure is frozen at every temperature. Anharmonicity, the long free paths of sound waves, any electrons' heat and a film's interfaces are left out.", "known_error": "It usually reads low, and it failed its check on films. For about 55 bulk oxide glasses at room temperature, it gave a median 0.8 of the measured value, and 0.65 to 1.1 for eight in ten. About a quarter of those were measured as diffusivities, which we multiplied by our own heat capacities. For 19 oxide and nitride films the median was 0.8 too, but that range was 0.5 to 1.6, and it predicted the changes between one laboratory's films no better than assuming none. In–Zn and In–Ga–Zn oxides read 0.45 to 0.75, and no oxide of Hf or Zr could be checked. Other temperatures are nearly unchecked, and the cold values can be much lower still, as Si₃N₄'s was at 100 K.", "at_300_k_w_per_m_k": 0.914, "along_x_y_and_z_at_300_k_w_per_m_k": [0.871, 0.88, 0.992], "by_temperature_w_per_m_k": {"100 K": 0.428, "150 K": 0.615, "200 K": 0.746, "250 K": 0.842, "300 K": 0.914, "400 K": 1.01, "500 K": 1.08, "600 K": 1.12}}, "dielectric_response": {"method": "Perturbation theory in r²SCAN+rVV10 by our DFT code, on a shifted 2×2×2 mesh, with the ions' part from the harmonic modes at Γ. One soft mode can dominate that part in a cell.", "known_error": "These weren't themselves checked against measurements. In 356 oxide cells both constants were a median 2% above those of a method in VASP, whose static constant erred by about 25% against measured oxides. That one was 1.6 to 1.8 times too high for five of nine films with much La or Zr, and only 0.4 to 0.6 of the four highest measured constants, those of Nb₂O₅, SrTa₂O₆, LaLuO₃ and a bismuth borate.", "electronic_dielectric_constant": 2.47, "static_dielectric_constant": 4.58, "mean_born_charges_e": {"N": -1.98, "O": -1.68, "Si": 3.15}}, "run_times": ["r²SCAN+rVV10 relaxation, perturbation theory with a field and Allen–Feldman sums in our DFT code (104 atoms): 441 s on 16 vCPUs (AMD EPYC)."]}